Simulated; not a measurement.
{"formula": "BaSrMgAs2", "space_group": "Cmc2_1", "property": "dielectric response", "method": {"name": "r²SCAN perturbation theory for the field, and r²SCAN+rVV10 finite displacements for the vibrations, at 0 K", "program": "dft", "known_error": "In our tests against measurements, in r²SCAN, electronic permittivities of main-group and closed-shell compounds were typically 4% too high (65 crystals), and static ones under 20 were 4% off (85, mostly measured at room temperature)."}, "notes": ["In our tests on crystals that have gaps under 1.5 eV and no Pb or Bi, the electronic permittivity was up to 40% off.", "The indices and the reflectance, at normal incidence, hold well below the gap and above the vibrations, and the polarisability is by Clausius and Mossotti's relation. A single permittivity is a mean over directions, and the single index and the reflectance follow from the mean electronic permittivity. The principal indices are listed lowest first, and the birefringence is their spread.", "Tensors have x along a and y in the plane of a and b, and a Born tensor is that of the atom at its site's listed position, with a row for each direction of the field. An element's sites are numbered in the structure's order.", "The listed frequencies are harmonic, at Γ and transverse, with each degenerate set given once. Stability away from Γ wasn't calculated.", "The static permittivity is for a cell that keeps its shape, so it leaves out any part from a piezoelectric strain.", "The remaining notes are on the crystal's structure and ground state.", "The gap in r²SCAN+rVV10 is typically 20 to 30% too narrow, by our tests."], "caution": "Some of these results are doubtful; see the notes after them.", "values": {"static_permittivity": 14.7, "electronic_permittivity": 7.85, "ionic_permittivity": 6.87, "refractive_index": 2.8, "principal_refractive_indices": [2.755, 2.82, 2.833], "birefringence": 0.078, "reflectance_below_the_gap": 0.225, "electronic_polarisability_Å3_per_formula_unit": 25.2, "static_permittivity_tensor": [[14.6, 0, 0], [0, 14.8, 0], [0, 0, 14.7]], "electronic_permittivity_tensor": [[8.03, 0, 0], [0, 7.59, 0], [0, 0, 7.95]], "born_charges_e": [{"site": "Ba", "mean": 2.32, "tensor": [[2.4, 0, 0], [0, 1.74, -0.04], [0, -0.09, 2.8]]}, {"site": "Sr", "mean": 2.22, "tensor": [[2.23, 0, 0], [0, 2.63, -0.57], [0, -0.56, 1.79]]}, {"site": "Mg", "mean": 1.74, "tensor": [[1.98, 0, 0], [0, 1.52, -0.06], [0, 0.21, 1.72]]}, {"site": "As1", "mean": -3.09, "tensor": [[-3.37, 0, 0], [0, -3.02, -0.25], [0, -0.03, -2.86]]}, {"site": "As2", "mean": -3.19, "tensor": [[-3.24, 0, 0], [0, -2.87, 0.42], [0, 0.07, -3.45]]}], "infrared_active_frequencies_cm-1": [59, 73, 74, 91, 97, 101, 123, 125, 129, 129, 131, 133, 141, 147, 156, 161, 162, 175, 208, 255, 263, 264], "permittivity_that_each_adds": [0.02, 0.01, 0.0, 0.04, 0.02, 0.52, 0.34, 1.04, 0.32, 0.93, 0.0, 1.44, 0.07, 0.02, 0.25, 0.04, 0.53, 0.6, 0.05, 0.17, 0.42, 0.05], "other_optical_frequencies_cm-1": [73, 83, 114, 126, 264], "highest_polar_longitudinal_frequency_cm-1": 287}, "structure": {"cell": {"a": 4.466, "b": 16.452, "c": 8.246}, "sites": [["Ba", "4a", 0, 0.0503, 0], ["Sr", "4a", 0, 0.2022, 0.3407], ["Mg", "4a", 0, 0.4037, 0.1393], ["As", "4a", 0, 0.1781, 0.7082], ["As", "4a", 0, 0.4428, 0.8085]], "relaxed_in": "r²SCAN+rVV10", "starting_structure": "a calculated one from the Open Quantum Materials Database"}, "ground_state": {"method": "r²SCAN+rVV10", "program": "dft", "energy_above_hull_meV_per_atom": 50, "magnetic_order": "none"}, "notes_on_the_results": {"notes": ["The least direct gap is only 1.43 eV in r²SCAN+rVV10, whose gaps are usually too narrow, so the electronic permittivity and the figures that grow with it may be too large. In our tests r²SCAN's ε∞ was 7% above measurement in GaAs, but 29% in Cu₂O, whose band edge has d states.", "Of the 6.87 that the ions add to the mean permittivity, 1.44 comes from the vibration at 133 cm⁻¹ (kinetic energy 72% As and 22% Ba), 1.04 from that at 125 cm⁻¹ (58% Sr, 26% As and 12% Ba) and 0.93 from that at 129 cm⁻¹ (61% As, 23% Ba and 13% Sr). The lowest vibration that adds 0.1 or more is at 101 cm⁻¹ (51% Ba and 41% As), and adds 0.52. The polar vibrations' mean frequency, weighted by what each adds and taken over inverse squares, is 137 cm⁻¹.", "The lowest optical vibration's kinetic energy is 53% Ba, 36% As and 11% Sr, and the highest one's 85% Mg and 14% As.", "The remaining notes are on the crystal's structure and ground state.", "The crystal lies 50 meV per atom above another structure of this formula, one built by analogy with a form of BaCaMgAs₂, in space group Cmc2_1 too but with its atoms arranged differently."]}, "run_times": {"this_property": ["r²SCAN+rVV10 finite-difference Γ-point phonons with their ground state (10 atoms, 80 k-points): 67 s on 16 vCPUs (AMD EPYC).", "r²SCAN DFPT permittivity and Born charges with their ground state (10 atoms, 80 k-points, further k-points of its own for the field's response): 1.7 min on 16 vCPUs (Intel Xeon).", "Together these used 45 vCPU-minutes."]}}